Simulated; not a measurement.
{"formula": "Rb4TlNp3Se8", "space_group": "R-3m", "property": "altermagnetism and spin splitting", "method": {"name": "r²SCAN+rVV10", "program": "dft", "known_error": "Its classing of a given order agreed with a second analysis for all 137 antiferromagnets in our tests, so it is as sure as the calculated order and structure."}, "notes": ["The values leave out spin–orbit coupling.", "The remaining notes are on the crystal's structure and ground state.", "A partly filled 5f shell has several states in r²SCAN, and a calculation can end in one that is up to 0.1 eV per atom above the lowest, with another gap and another ranking of the magnetic orders.", "The moments on neptunium are the spins alone, without the orbital moment, which opposes the spin and is usually as large or larger. The real moments on neptunium, and their order, may be quite different, or they may vanish.", "r²SCAN+rVV10 can give a metal moments that are too large, or that the real one lacks, and can choose the wrong order."], "caution": "The crystal's structure or ground state is in some doubt; see the notes after the results.", "values": {"is_altermagnet": false, "largest_spin_moment_within_a_sphere_μB": 3.48}, "structure": {"cell": {"a": 8.692, "c": 23.454}, "sites": [["Rb", "3a", 0, 0, 0], ["Rb", "9e", 0.5, 0, 0], ["Tl", "3b", 0, 0, 0.5], ["Np", "9d", 0.5, 0, 0.5], ["Se", "6c", 0, 0, 0.2332], ["Se", "18h", 0.1574, 0.8426, 0.1005]], "relaxed_in": "r²SCAN+rVV10", "starting_structure": "a calculated one from the Alexandria database"}, "ground_state": {"method": "r²SCAN+rVV10", "program": "dft", "energy_above_hull_meV_per_atom": 16, "magnetic_order": "antiferromagnetic", "kind_of_order_is_decided_in_this_method": false}, "notes_on_the_results": {"notes": ["In the calculated order, spins are parallel out to 7.53 Å, and opposed in all of the Np–Np pairs at 8.21 Å and in none at 8.69 Å. The real crystal's pattern can be another.", "It isn't an altermagnet, since a translation takes one spin's atoms to the other's, which makes the two spins' bands the same at every k-point. None of the orders that were searched is one.", "The remaining notes are on the crystal's structure and ground state.", "The magnetic order is undecided, since the states that were compared may fill their orbitals differently.", "The ground state's Fermi level lies about 0.4 eV below a gap of about 0.8 eV, with 4 holes between them for every 32 atoms. r²SCAN puts the filled 5f levels of neptunium too high and the empty ones too low, which can close a gap.", "Spin–orbit coupling takes the ground state's density of states at the Fermi level from 0.30 to 0.36 per eV per atom."]}}